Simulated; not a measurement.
{"formula": "Ca2MgTeO6", "space_group": "C2/m", "property": "Bader charges", "method": {"name": "r²SCAN, with Bader's analysis of the density", "program": "our DFT code", "known_error": "In our tests on over 100 crystals, our DFT code's and VASP's mean charges of an element differed by 0.01 e in the median, and by about 0.3 e at most, in perchlorates, where our DFT code's match a calculation with all the electrons."}, "notes": ["A Bader charge is not an oxidation state: in a salt it's usually smaller, and in an alloy it also counts how the atoms share the space.", "Our own script averages the atoms' charges, and gives any maximum of the density on a bond between two like atoms of a non-metal or metalloid to those atoms.", "The values leave out spin–orbit coupling.", "The remaining notes are on the crystal's structure and ground state.", "The gap in r²SCAN is typically 20 to 30% too narrow, by our tests."], "structure": {"cell": {"a": 9.478, "b": 5.489, "c": 5.502, "beta": 125.11}, "sites": [["Ca", "4i", 0.249, 0, 0.7338], ["Mg", "2a", 0, 0, 0], ["Te", "2d", 0, 0.5, 0.5], ["O", "4i", 0.2618, 0, 0.1683], ["O", "8j", 0.0517, 0.2562, 0.3126]], "relaxed_in": "r²SCAN", "starting_structure": "a calculated one, made by putting other elements into a structure from the Materials Project or the Crystallography Open Database and relaxing it with the learned potential PET-OMat"}, "values": {"mean_charges_e": {"Ca": 1.62, "Mg": 1.77, "Te": 3.47, "O": -1.41}, "mean_basin_volumes_Å3": {"Ca": 11.8, "Mg": 4.5, "Te": 8.1, "O": 13.5}}, "ground_state": {"method": "r²SCAN", "program": "our DFT code", "energy_above_hull_meV_per_atom": 19, "magnetic_order": "none"}, "notes_on_the_results": {"notes": ["The remaining notes are on the crystal's structure and ground state.", "The crystal lies 19 meV per atom above another structure of this formula, one from Alexandria in space group P2_1/c."]}, "run_times": {"this_property": ["Our DFT code, r²SCAN single point with Bader charges (10 atoms, 7×7×7 k-mesh): 18 s on 4 vCPUs (AMD EPYC)."]}}